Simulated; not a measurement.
{"formula": "CsBiMn2I8", "space_group": "R-3", "property": "Bader charges", "method": {"name": "r²SCAN+U+rVV10 (U = 1.7 eV on Mn), with Bader's analysis of the density", "program": "our DFT code", "known_error": "In our tests on over 100 crystals, our DFT code's and VASP's mean charges of an element differed by 0.01 e in the median, and by about 0.3 e at most, in perchlorates, where our DFT code's match a calculation with all the electrons."}, "notes": ["Sites are numbered by element in the order of the structure's list, and are given only where an element's atoms differ by 0.05 e or more.", "A Bader charge is not an oxidation state: in a salt it's usually smaller, and in an alloy it also counts how the atoms share the space.", "Our own script averages the atoms' charges, and gives any maximum of the density on a bond between two like atoms of a non-metal or metalloid to those atoms.", "The values leave out spin–orbit coupling.", "The remaining notes are on the crystal's structure and ground state.", "In our tests on five chlorides and bromides, the gap in r²SCAN with a U was up to 1.5 eV too narrow.", "With spin–orbit coupling a gap in r²SCAN+U+rVV10 is usually too narrow, so it needn't be nearer the real one than the gap without.", "r²SCAN+U+rVV10 can choose the wrong magnetic order, or give one to a crystal that really has none."], "values": {"mean_charges_e": {"Cs": 0.86, "Bi": 1.22, "Mn": 1.15, "I": -0.55}, "charges_of_unlike_sites_e": {"I1": -0.64, "I2": -0.52}, "mean_basin_volumes_Å3": {"Cs": 44.0, "Bi": 24.5, "Mn": 16.6, "I": 50.3}}, "structure": {"cell": {"a": 7.425, "c": 31.707}, "sites": [["Cs", "3a", 0, 0, 0], ["Bi", "3b", 0, 0, 0.5], ["Mn", "6c", 0, 0, 0.25], ["I", "6c", 0, 0, 0.333], ["I", "18f", 0.0078, 0.3152, 0.1106]], "relaxed_in": "r²SCAN+U+rVV10 (U = 1.7 eV on Mn)", "starting_structure": "a calculated one from the Alexandria database"}, "ground_state": {"method": "r²SCAN+U+rVV10", "program": "our DFT code", "energy_above_hull_meV_per_atom": 71, "magnetic_order": "antiferromagnetic"}, "run_times": {"this_property": ["Our DFT code, r²SCAN+U+rVV10 single point with Bader charges (12 atoms, 81 k-points, spin-polarised): 1.7 min on 16 vCPUs (Intel Xeon)."]}}